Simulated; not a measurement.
{"step": "MoOF3* → MoOF2* + F*", "face": "Mo(321)", "about": "Part of a network of reactions for the thermal atomic layer deposition of Mo on itself. The slab was cut from the crystal at rev-vdW-DF2's lattice (a = 3.149 Å), and is 8.2 Å thick, with its lowest 45% of atoms held. It has narrow (110) terraces, between close-packed steps. In rev-vdW-DF2's tests of this slab with Cl, CO and an adatom, a finer k-mesh than the energies' moved an energy of adsorption by up to 0.02 eV (0.9%), a wider cell (where the site was the same) by 0.010 eV (0.5%), and more held layers by 0.007 eV (0.4%), where the percentages are of those energies' mean size.", "method": "Plane-wave PAW DFT in our DFT code. rev-vdW-DF2 made the structures and vibrations, from starts that learned potentials proposed, and r²SCAN+rVV10, optB88-vdW and RPBE are single points on those structures. optB88-vdW is close kin to rev-vdW-DF2, so their agreement shows little, and RPBE has no dispersion, so it binds large fragments too weakly. A star marks what is adsorbed. Each fragment is alone in its cell on a clean face, where a film that grows is crowded and rough. Energies are electronic, with no zero-point energy unless they say so. The slab is Mo66, with its lowest 30 atoms held, in a cell of 1.11 nm² by 25 Å, with a dipole correction. Its k-mesh is 2×2 shifted for structures and 3×3 for energies, which are extrapolated from a Gaussian smearing of 0.2 eV. Each energy had a search for lower electronic states. rev-vdW-DF2's also tested for a magnet, and the other methods have spin only where it found one. Wavenumbers are with the slab held still, so by the reduced mass the stretch of a bond to one of its atoms is too low, by up to about half where that atom is much the lighter. Reactants and products are each at their lowest found, and apart, from runs that aren't among those timed here. Atoms count as bonded within 1.22 times the sum of their covalent radii plus 0.1 Å, and hollows of different stacking aren't told apart.", "search": "The learned potential PET-MAD began 18 scans and 40 guesses with the bonds half made, and refined the lowest, which it also tried at 24 other places. Another learned potential climbed from 32 copies of the lowest tops. DFT tried 1 of the lowest paths, and a lower one may exist. Moves between sites and conformers are taken to be faster than the step. One calculator jumped between all these structures, which is the likely cause of any warning on its trajectory's energy.", "known_errors": ["Against 15 barriers of small molecules on Ru, Rh, Ir and NiAl, derived from measurements (three are those of functionals that match molecular beams, one of them RPBE), the mean absolute error was 0.41 eV (46% of the mean size) in rev-vdW-DF2, 0.50 (55%) in r²SCAN+rVV10, 0.35 (39%) in optB88-vdW and 0.16 (18%) in RPBE. On average rev-vdW-DF2 put the 7 from the gas 0.56 eV (77%) too low, the 5 splittings on the surface 0.29 eV (31%) too low and the 3 recombinations 0.28 eV (22%) too high. In rev-vdW-DF2, 29 differences between them of over 0.2 eV (0.87 on average) were 58% off, and 86% had the right sign. So rev-vdW-DF2 missed our pass mark (0.2 eV and 25%, with differences under 50% off and 85% right in sign). RPBE met it. Trends between faces are barely tested. No measured case had a halogen, a precursor or a large ligand, or was on Mo or a silicide.", "In all 26 whole reactions that were checked against tabulated enthalpies (of metal halides, carbonyls and RuO₄), all four methods put the way from the gaseous precursor to the film too far uphill, by a mean 1.6 to 1.9 eV a molecule (47% to 57% of the mean size). Their spread doesn't show this error, and how it's shared among the steps is unknown.", "A random 162 steps were searched again on PET-MAD alone, about three times as hard and from another seed. In rev-vdW-DF2 its top was over 0.1 eV lower (about 14% of a typical barrier) in 24, and that much higher in 11. Only 10 of the lower ones were converged saddles that lead to the products, and those were at most 0.5 eV lower.", "As a test of the program alone, VASP made r²SCAN+rVV10 single points on the same structures for 1099 steps of smaller fragments without spin. Its barriers differed from our DFT code's by a mean 0.004 eV (0.6% of their mean size), and by at most 0.03."], "outcome": "The top is a saddle that was converged on DFT's forces, with a negative curvature along its mode. DFT relaxations from its two sides gave the structures before and after it. Those could stop at 0.05 eV/Å, so either may be a shelf and no true minimum.", "top_above_the_reactants_eV": {"rev-vdW-DF2": 0.07, "r²SCAN+rVV10": 0.05, "optB88-vdW": 0.06, "RPBE": -0.08, "range": "0.15 eV, of values near zero (0.02 eV without RPBE)"}, "reaction_energy_eV": {"rev-vdW-DF2": -0.75, "r²SCAN+rVV10": -0.75, "optB88-vdW": -0.75, "RPBE": -0.96, "range": "0.21 eV, 26% of their mean size (0.00 eV without RPBE)", "signs": "agree"}, "rates": {"about": "By transition-state theory, at kT/h over the highest in free energy of the top and the two sides, with no tunnelling, diffusion or count of equivalent paths. Where two fragments meet, a constant is per site, and is to be multiplied by both coverages. The adsorbate's atoms vibrate harmonically on a rigid slab, with imaginary modes and those under 50 cm⁻¹ raised to that, which understates the entropy of what is loosely bound.", "°C": [200, 300, 400], "forward": {"rev-vdW-DF2_zero_point_change_to_the_top_eV": -0.02, "rev-vdW-DF2_prefactor_over_the_top_at_300_°C_per_s": "7.6e+12", "log10_rate_constant_per_s": {"rev-vdW-DF2": [12.2, 12.4, 12.5], "r²SCAN+rVV10": [12.5, 12.6, 12.6], "optB88-vdW": [12.4, 12.5, 12.6], "RPBE": [13.0, 13.1, 13.1], "range": [0.8, 0.7, 0.6], "range_without_RPBE": [0.3, 0.2, 0.1]}}, "backward": {"rev-vdW-DF2_zero_point_change_to_the_top_eV": -0.01, "rev-vdW-DF2_prefactor_over_the_top_at_300_°C_per_s": "4.1e+12", "log10_rate_constant_per_s": {"rev-vdW-DF2": [3.9, 5.4, 6.5], "r²SCAN+rVV10": [4.1, 5.6, 6.7], "optB88-vdW": [4.1, 5.6, 6.6], "RPBE": [2.4, 4.3, 5.6], "range": [1.7, 1.3, 1.1], "range_without_RPBE": [0.2, 0.2, 0.2]}}}, "in_rev-vdW-DF2": {"apart": {"MoOF3*": "Mo to 6 Mo; F to 1 Mo (×3); O to 3 Mo", "MoOF2*": "Mo to 6 Mo; F to 1 Mo (×2); O to 2 Mo", "F*": "F to 2 Mo"}, "along_the_path": {"before": {"eV_against_the_top_on_the_structures_mesh": -0.02, "parting_Mo1–F4_Å": 2.13, "bonded": "Mo to 6 Mo; F to 1 Mo (×3); O to 2 Mo"}, "top": {"eV_against_the_top_on_the_structures_mesh": 0.0, "parting_Mo1–F4_Å": 2.43, "bonded": "Mo to 6 Mo; F to 1 Mo (×2); F to 2 Mo; O to 2 Mo"}, "after": {"eV_against_the_top_on_the_structures_mesh": -0.6, "parting_Mo1–F4_Å": 3.68, "bonded": "Mo to 6 Mo; F to 1 Mo (×2); F to 2 Mo; O to 2 Mo"}}, "at_the_top": {"bonds_to_the_slab_Å": {"Mo1–Mo(s)": [2.62, 2.65, 2.76, 3.03, 3.11, 3.19], "F2–Mo(s)": [2.21], "F3–Mo(s)": [2.16], "F4–Mo(s)": [2.17, 2.3], "O5–Mo(s)": [1.98, 2.11]}, "own_bonds_Å": {"Mo1–F2": 2.05, "Mo1–F3": 2.03, "Mo1–F4": 2.43, "Mo1–O5": 2.02}, "bader_charge_e": -2.0, "bader_charges_e": {"Mo1": 1.16, "F2": -0.69, "F3": -0.69, "F4": -0.72, "O5": -1.06}, "work_function_eV": {"clean": 4.45, "with_it": 4.71}, "d_band_centre_of_the_bonded_atoms_when_clean_eV": -0.19, "largest_move_of_a_slab_atom_Å": 0.14, "wavenumbers_cm-1": "123i 82 127 148 166 178 196 243 284 303 348 410 433 470 534", "structure_Å": "Mo1 0.00 0.00 0.94; F2 -0.52 1.94 1.37; F3 1.85 0.63 1.48; F4 0.63 -2.28 1.49; O5 -1.70 -0.91 1.52; Mo(s) -0.95 0.37 -1.48; Mo(s) 1.07 -1.46 -1.50; Mo(s) 2.07 0.92 -0.65; Mo(s) -0.01 2.80 -0.60; Mo(s) -2.98 -0.34 0.12; Mo(s) -1.02 -2.28 0.08; Mo(s) 1.04 -4.04 0.07"}}, "notes": ["In RPBE the top lies below the reactants or the products, so the barrier is only the rise to the higher of those."], "run_times": ["a search for a fragment's poses with the learned potential PET-MAD (71 atoms): 429 s on 16 vCPUs (AMD EPYC).", "a search for a step's saddles with the learned potential PET-MAD (71 atoms): 321 s on 16 vCPUs (Intel Xeon).", "rev-vdW-DF2 search for a saddle and its ends in our DFT code, with the learned potential PET-MAD choosing the steps (71 atoms): 817 s on 16 vCPUs (Intel Xeon).", "rev-vdW-DF2 relaxation of a slab in our DFT code (66 atoms): 29 s on 16 vCPUs (AMD EPYC).", "rev-vdW-DF2 single point on a slab in our DFT code, with a search for lower electronic states, 3 runs (66 to 71 atoms): 16 to 479 s each on 16 vCPUs (AMD EPYC).", "r²SCAN+rVV10 single point on a slab in our DFT code, with a search for lower electronic states, 2 runs (66 to 71 atoms): 117 to 190 s each on 16 vCPUs (AMD EPYC).", "optB88-vdW single point on a slab in our DFT code, with a search for lower electronic states, 2 runs (66 to 71 atoms): 36 to 81 s each on 16 vCPUs (AMD EPYC, Intel Xeon).", "RPBE single point on a slab in our DFT code, with a search for lower electronic states, 2 runs (66 to 71 atoms): 34 to 39 s each on 16 vCPUs (AMD EPYC).", "searches for saddles and their ends with a learned potential, and not DFT (71 atoms): 20 s on one shared H100.", "rev-vdW-DF2 force constants of an adsorbate by finite differences in our DFT code (71 atoms): 584 s on 16 vCPUs (Intel Xeon)."]}